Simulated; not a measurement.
{"formula": "Ba2SmInTe5", "space_group": "Cmc2_1", "property": "the gap and the moments in a hybrid functional", "method": {"name": "a hybrid functional, starting from the crystal as relaxed in r²SCAN+rVV10", "program": "dft", "settings": {"hybrid": "PBE0"}, "run_in": "PBE0", "as_run": ["The DFT code calculated the crystal as relaxed in r²SCAN+rVV10, with no atom moved, in PBE0, which has 25% exact exchange at every range, with the rest of exchange and correlation from PBE."], "in_general": "Bands and any moments are made self-consistent in the hybrid from the ground state's magnetic order, with atoms held and without spin–orbit coupling. The less a crystal screens, the more exact exchange it needs. In our tests against 125 nonmagnetic solids' measured gaps, HSE06 was mostly nearer where PBE0 gave under 5 eV, which averaged 0.5 too wide. PBE0 was nearer above. Beyond 6.5 eV both fell short. The DFT code gives the levels and the moments, and our own scripts find the band edges among them.", "caveats": ["The 4f electrons of Sm are held in the core, so these bands lack their levels, some of which may really lie inside a gap.", "Spin–orbit coupling, which is left out, may narrow this gap. In our tests on 257 tellurides, pooled over methods from PBE and r²SCAN to hybrids and G₀W₀, it took 0.2 eV off the gap in the median, and up to 0.6.", "Our PAW files hold the 4f electrons of Sm in the core, as those of a trivalent ion, so its 4f moments and levels are left out unless a method treats that shell by name."]}, "notes": ["The DFT code calculated the crystal as relaxed in r²SCAN+rVV10, with no atom moved, in PBE0, which has 25% exact exchange at every range, with the rest of exchange and correlation from PBE.", "The 4f electrons of Sm are held in the core, so these bands lack their levels, some of which may really lie inside a gap."], "values": {"band_gap_by_PBE0_in_eV": 1.97}, "structure": {"cell": {"a": 4.571, "b": 20.313, "c": 14.19}, "sites": [["Ba", "4a", 0, 0.1186, 0], ["Ba", "4a", 0, 0.1292, 0.3657], ["Sm", "4a", 0, 0.2091, 0.6646], ["In", "4a", 0, 0.4437, 0.2482], ["Te", "4a", 0, 0.0474, 0.6315], ["Te", "4a", 0, 0.2923, 0.018], ["Te", "4a", 0, 0.3107, 0.3204], ["Te", "4a", 0, 0.358, 0.6808], ["Te", "4a", 0, 0.4959, 0.9205]], "relaxed_in": "r²SCAN+rVV10", "starting_structure": "a measured one from the Crystallography Open Database"}, "notes_on_the_results": {"notes": ["Band gap (PBE0): 1.97 eV, direct, at Γ. Spin–orbit coupling, which is left out, may narrow this gap. In our tests on 257 tellurides, pooled over methods from PBE and r²SCAN to hybrids and G₀W₀, it took 0.2 eV off the gap in the median, and up to 0.6. r²SCAN+rVV10's own gap is 1.01 eV, and direct."]}, "run_times": {"this_calculation": ["PBE0 single point with band energies (18 atoms, 24 k-points, bands at 2 k-points): 3.0 min on 32 vCPUs (AMD EPYC)."]}}